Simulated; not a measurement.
{"formula": "KGd2CuMo4O16", "space_group": "C2/c", "property": "orbital make-up of the electronic states", "method": {"name": "r²SCAN, with Löwdin's projections of the states", "program": "our DFT code", "known_error": "In our tests on 61 crystals, our DFT code and VASP agreed within 0.05 eV on a centre and 1 point on a share nine times in ten, but another choice of orbitals often changes a share by 10 to 60% of itself, and typically moves a centre by 0.1 eV, or by 0.3 for an early metal's d and 0.7 for a metal's p."}, "notes": ["Our DFT code projects the states on free atoms' orbitals, made orthogonal by Löwdin's method, and our own script averages over energy, so counts and shares are approximate.", "A shell's centre is the mean energy of the middle 80% of its filled states, over all its element's atoms, and its marks are the means around their 10% and 90% points. Its count includes its share of the bonds, so a formally empty shell has one too.", "What a shell has below the lowest energy that is counted, as in the 2s bands of N, O and F, is left out, so its count can be short.", "r²SCAN puts Gd's filled 4f states about 3 eV too high, and its empty ones too low.", "Energies are from the valence-band top, and states are counted down to −12 eV, or −17 for K 3p. A shell may have gaps between its marks, so its centre is a mean and needn't be a level. Weight in a distant band can pull a mark far out, and the centre too.", "The shares of the highest filled and the lowest empty state are means over any states that are degenerate with them. Those within 0.3 eV can differ, since a flatter band nearby can outweigh that state.", "The rest of the states lies in shells that aren't named, such as most elements' outer s, or in no orbital, as between the atoms. Most metals' empty p shells aren't projected on, so their neighbours' counts and shares take in part of that weight.", "The d shell of Gd is wide enough to take in part of the neighbours' states, so its weight in the filled states can be too high.", "These states are calculated without spin–orbit coupling, which would split Gd 4f.", "The remaining notes are on the crystal's structure and ground state.", "The gap in r²SCAN is typically 20 to 30% too narrow, by our tests.", "r²SCAN can choose the wrong magnetic order, or give one to a crystal that really has none."], "caution": "The crystal's structure or ground state is in some doubt; see the notes after the results.", "values": {"filled_shells": {"K 3p": {"electrons_per_atom": 6.0, "centre_eV": -12.83, "lower_mark_eV": -12.9, "upper_mark_eV": -12.8}, "Gd 5d": {"electrons_per_atom": 1.1, "centre_eV": -5.45, "lower_mark_eV": -7.0, "upper_mark_eV": -3.5}, "Gd 4f": {"electrons_per_atom": 7.1, "centre_eV": -4.84, "lower_mark_eV": -5.3, "upper_mark_eV": -4.3}, "Cu 3d": {"electrons_per_atom": 9.6, "centre_eV": -0.8, "lower_mark_eV": -3.1, "upper_mark_eV": -0.1}, "Mo 4d": {"electrons_per_atom": 3.4, "centre_eV": -6.27, "lower_mark_eV": -7.2, "upper_mark_eV": -4.3}, "O 2p": {"electrons_per_atom": 4.8, "centre_eV": -4.65, "lower_mark_eV": -6.8, "upper_mark_eV": -2.9}}, "shares_within_0.3_eV_of_the_valence_band_top_percent": {"Cu 3d": 71, "O 2p": 14, "Mo 4d": 10, "Gd 5d": 1, "the rest": 5}, "shares_within_0.3_eV_of_the_conduction_band_bottom_percent": {"Mo 4d": 56, "O 2p": 29, "Gd 5d": 5, "Gd 4f": 3, "Cu 3d": 1, "the rest": 6}, "shares_of_the_highest_filled_state_percent": {"Cu 3d": 70, "O 2p": 15, "Mo 4d": 10, "the rest": 4}, "shares_of_the_lowest_empty_state_percent": {"Mo 4d": 59, "O 2p": 23, "Gd 5d": 7, "Gd 4f": 1, "the rest": 10}}, "structure": {"cell": {"a": 5.269, "b": 12.674, "c": 19.434, "beta": 93.38}, "sites": [["K", "4e", 0, 0.0319, 0.25], ["Gd", "8f", 0.0006, 0.1467, 0.4674], ["Cu", "4e", 0, 0.3118, 0.25], ["Mo", "8f", 0.0105, 0.2558, 0.6484], ["Mo", "8f", 0.018, 0.4388, 0.0929], ["O", "8f", 0.1053, 0.41, 0.3277], ["O", "8f", 0.1261, 0.1372, 0.8283], ["O", "8f", 0.1584, 0.3327, 0.043], ["O", "8f", 0.1767, 0.2385, 0.5685], ["O", "8f", 0.2261, 0.4528, 0.6025], ["O", "8f", 0.2323, 0.2932, 0.715], ["O", "8f", 0.2432, 0.0197, 0.5385], ["O", "8f", 0.2441, 0.3473, 0.8671]], "relaxed_in": "r²SCAN", "starting_structure": "a measured one from the Crystallography Open Database"}, "ground_state": {"method": "r²SCAN", "program": "our DFT code", "energy_above_hull_meV_per_atom": 0, "magnetic_order": "antiferromagnetic", "kind_of_order_is_decided_in_this_method": false}, "notes_on_the_results": {"notes": ["The highest energy at which K 3p holds most of the states is −12.74 eV, and the next band begins 5.15 eV above that.", "The remaining notes are on the crystal's structure and ground state.", "The magnetic order is undecided, since the lowest states are too close to rank with confidence."]}, "run_times": {"this_property": ["Our DFT code, r²SCAN single point with density of states (48 atoms, 75 k-points, 432-point k-mesh for the density of states, spin-polarised): 15 min on 16 vCPUs (AMD EPYC)."]}}